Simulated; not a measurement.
{"material": "amorphous C₈₅Si₉N₆ at 3.176 g/cm³", "nominal_atomic_percent": {"C": 85.0, "N": 6.0, "Si": 9.0}, "how_its_cells_were_made": "Learned potentials (NEPs) cooled 6 melts of about 100 atoms (starting temperature 5200 to 5900 K) at 12 to 210 K/ps, at the stated density. Of several coolings of each, the amorphous one of lowest energy was annealed by the learned potential PET-MAD. The amorphous ones were 6 from NEP89. VASP, in r²SCAN+rVV10 without spin, then relaxed each glass's atoms at 0 K. Springs hindered gas molecules from forming while it was hot. The density is an input. So fast a quench leaves far more dangling bonds than a real film has, and the composition may really crystallise or unmix.", "cell": "Number 4 of 5. One cell's values scatter about the glass's.", "atoms_in_the_cell": {"C": 85, "N": 6, "Si": 9}, "structure": {"method": "A learned potential's quench, last relaxed in r²SCAN+rVV10 by our DFT code.", "cubic_cell_side_angstrom": 8.921, "positions_angstrom": {"C": [[8.17, 6.68, 2.02], [5.77, 3.21, 0.8], [2.15, 1.35, 4.77], [6.75, 2.37, 3.01], [6.76, 2.74, 4.43], [6.27, 5.54, 0.16], [1.05, 5.93, 8.42], [6.67, 0.37, 4.99], [8.24, 5.26, 2.3], [5.12, 4.87, 6.43], [2.42, 5.14, 2.61], [6.71, 3.39, 1.93], [0.34, 3.09, 6.73], [2.25, 2.65, 2.57], [0.12, 4.55, 3.37], [2.47, 2.61, 4.04], [1.52, 7.55, 2.45], [6.23, 5.07, 3.89], [7.7, 5.26, 8.72], [0.46, 8.3, 7.32], [2.35, 6.47, 1.8], [6.88, 1.74, 5.38], [4.41, 2.74, 7.32], [4.32, 0.36, 7.81], [0.14, 7.63, 1.91], [6.41, 8.2, 0.91], [6.64, 7.56, 3.31], [3.09, 0.16, 6.81], [8.2, 7.62, 8.06], [8.47, 4.25, 4.68], [6.79, 7.12, 1.88], [3.43, 6.04, 8.6], [6.64, 7.81, 8.32], [7.18, 1.97, 6.75], [8.2, 3.18, 1.16], [6.82, 8.9, 3.64], [0.49, 7.74, 5.97], [7.02, 4.22, 4.9], [8.58, 6.4, 8.39], [6.01, 5.9, 1.59], [2.66, 1.51, 6.2], [4.4, 6.9, 8.34], [2.97, 4.06, 5.78], [2.93, 3.87, 1.99], [5.86, 4.16, 8.61], [7.98, 3.0, 7.47], [0.51, 3.64, 5.47], [6.74, 4.85, 2.45], [3.89, 4.78, 2.73], [6.4, 6.57, 4.27], [2.5, 4.79, 6.94], [1.49, 5.69, 7.01], [5.85, 6.56, 8.07], [6.87, 1.02, 7.66], [6.59, 4.66, 6.32], [0.85, 0.83, 4.4], [6.21, 7.01, 5.59], [4.69, 4.13, 7.67], [1.52, 6.23, 4.58], [2.2, 6.64, 0.27], [7.43, 1.28, 0.0], [4.01, 8.25, 8.84], [8.22, 2.39, 8.85], [1.87, 3.81, 4.77], [1.22, 7.43, 3.86], [6.03, 8.82, 7.35], [3.67, 2.63, 6.11], [5.03, 2.1, 0.64], [4.72, 4.48, 3.95], [8.56, 4.57, 0.87], [1.53, 4.96, 3.79], [0.92, 6.39, 5.91], [1.8, 8.68, 7.74], [4.48, 1.76, 8.25], [4.83, 8.32, 1.21], [4.13, 4.95, 5.29], [7.16, 4.21, 7.66], [5.99, 6.05, 6.64], [7.37, 0.46, 1.24], [3.37, 4.67, 8.13], [2.42, 8.17, 0.07], [7.0, 1.02, 2.65], [0.94, 4.65, 0.25], [0.66, 8.34, 4.73], [6.29, 8.36, 5.95]], "N": [[2.65, 1.44, 1.83], [4.56, 1.15, 3.61], [0.16, 1.39, 3.49], [3.97, 7.38, 3.63], [8.79, 8.86, 1.36], [3.44, 8.15, 5.81]], "Si": [[0.39, 2.82, 2.62], [4.26, 6.61, 2.09], [4.36, 2.67, 4.34], [2.37, 3.56, 0.27], [4.38, 1.01, 1.93], [1.47, 2.01, 7.66], [3.53, 8.9, 4.26], [3.35, 6.64, 5.03], [1.64, 0.16, 1.46]]}}, "density": {"method": "It's an input.", "g_per_cm3": 3.18}, "pressure": {"method": "The static pressure at that density, in r²SCAN+rVV10 by our DFT code.", "known_error": "It was within 1.5 GPa of VASP's in 19 films. It depends on the quench, and isn't a prediction of a deposited film's stress.", "caution": "Some of these results are doubtful; see the notes after them.", "gpa": 16.2, "notes_on_the_results": {"caution": ["At this density the quenched network is strongly compressed, so the values below aren't those of a film that is free of stress."]}}, "thermal_conductivity": {"method": "Calculated by the harmonic theory of Allen and Feldman, in r²SCAN+rVV10 without spin, by our plane-wave PAW DFT code. That relaxed the cell's atoms again at its volume, to 0.003 eV/Å, and found its force constants by perturbation theory, at 500 eV and the k-point (¼, ¼, ¼). They were interpolated to 4×4×4 wavevectors. The long-ranged forces of the Born charges are left out in this cell, where the filled and empty levels at that k-point, which may be a defect's, lie within 0.5 eV, and the levels there are smeared by 0.05 eV. A mode's diffusivity sums its couplings to the others by the heat flux, and we gave that sum's delta function a Gaussian's standard deviation of 2.8 meV, which is four spacings of the lower half of the modes. The modes have Bose–Einstein statistics, and the structure is frozen at every temperature. Anharmonicity, the long free paths of sound waves, any electrons' heat and a film's interfaces are left out.", "known_error": "It failed its check, and can read far too low. For 17 films of silicon nitride, silicon and carbon at room temperature, it gave a median 0.7 of the measured value, and 0.4 to 1.0 for eight in ten. It told them apart no better than one constant does. Hydrogenated silicon came out at a third of the measured value, and a bulk diamond-like carbon at under a tenth. Three carbon films read 0.8 to 1.5 at room temperature, and 0.4 to 0.9 at 100 K.", "cautions": ["Some of these results are doubtful; see the notes after them."], "at_300_k_w_per_m_k": 1.88, "along_x_y_and_z_at_300_k_w_per_m_k": [1.28, 2.19, 2.15], "by_temperature_w_per_m_k": {"100 K": 0.419, "150 K": 0.804, "200 K": 1.2, "250 K": 1.56, "300 K": 1.88, "400 K": 2.36, "500 K": 2.68, "600 K": 2.89}, "notes_on_the_results": {"cautions": ["In this cell, halving or doubling the Gaussian changes the value at 100 K by 32%."]}}, "notes_on_the_results": {"remarks": ["One melt gave no relaxation. The relaxation stalled."]}, "run_times": ["r²SCAN+rVV10 relaxation, perturbation theory and Allen–Feldman sums in our DFT code (100 atoms): 311 s on 16 vCPUs (AMD EPYC)."]}